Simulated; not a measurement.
{"material": "amorphous Ge₄₃Sb₂₅Se₃₂", "family": "selector and phase-change alloys", "design": {"base": "Ge", "second": "Sb", "second_percent": 25, "third": "Se", "third_percent": 32, "fourth": null, "fourth_percent": 0}, "nominal_atomic_percent": {"Ge": 43.0, "Sb": 25.0, "Se": 32.0}, "method": "One cell of this glass, which learned potentials quenched from the melt and DFT then relaxed. One cell's values scatter about the glass's. The melts were cooled under a load, which was chosen to bring six trial glasses near their measured densities. So fast a quench leaves more disorder than a real glass has, and the composition may really crystallise or unmix. VASP then calculated the cells in r²SCAN+rVV10 at one k-point, without spin. A cell counts as relaxed if no force is over 0.15 eV/Å. A learned potential proposes how the ions follow a strain or a field, and directions in which it slides are pinned. That can leave one cell's modulus a fifth too high. The moduli are Voigt's averages, an upper bound. Neighbours are counted within 0.4 Å of the sum of their covalent radii but not across four-membered rings, and their means are over the atoms. The mean bond length averages each kind of bond's median. The formation energy is from the elements' crystals and molecules, whose runs had their own cutoff and k-meshes, with no correction. The electrons' responses are plain r²SCAN's. The spectrum is of independent electrons on a finer mesh, with the empty bands raised by HSE06's shift. Tauc's line is fitted where α is 100,000 to 400,000 per cm. The index is at 1550 nm, from that spectrum alone. The index leaves out the defects' absorption, below the Tauc gap or under 0.25 eV in r²SCAN. A nearly gapless cell's index can be a fifth from the others'.", "check_against_measurements": {"summary": "Against measurements on chalcogenide films and glasses, this method's mean error, and its root-mean-square error in a change, were: density 3% low and 4% (32 cases, and 1 with no value); Young's modulus 14% low and 20% (32 cases); index 7% high and 11% (18 cases); dielectric constant κ 4% high and 24% (8 cases, and 2 with no value); Tauc gap 22% low and 29% (27 cases). Over amorphous materials of all sorts, they were 1% high and 2% for 50 bond lengths, and 1% high and 13% for 53 coordination numbers. Between like materials the Tauc gap did no better than predicting no change. There were too few cases to judge dielectric constant κ. No formation energy or thermal conductivity was compared.", "properties": {"density": {"bar": "met", "least_change_taken_as_resolved": "10%"}, "Young's modulus": {"bar": "missed, with an error in a change of 20%, against a bar of 13% and 44% for predicting no change", "least_change_taken_as_resolved": "22%"}, "refractive index": {"bar": "missed, with an error in a change of 11%, against a bar of 3.5% and 22% for predicting no change", "least_change_taken_as_resolved": "13%"}, "mean bond length": {"bar": "missed, with an error in a change of 2.7% among films, against a bar of 2% and 22% for predicting no change", "least_change_taken_as_resolved": "4%"}, "mean coordination number": {"bar": "missed, with an error in a change of 13% (15% among films), against a bar of 10% and 69% for predicting no change", "least_change_taken_as_resolved": "17%"}}, "failed": {"Tauc gap, between like materials": "an error in a change of 29%, against a bar of 9% and 24% for predicting no change"}}, "atoms_in_the_cell": {"Ge": 42, "Sb": 24, "Se": 31}, "density_g_per_cm3": 5.24, "youngs_modulus_gpa": 41.796, "mean_coordination": 3.113, "mean_bond_length_angstrom": 2.564, "formation_energy_ev_per_atom": -0.024, "bulk_modulus_gpa": 27.115, "shear_modulus_gpa": 16.811, "failures": [], "structure_from_the_learned_potential": {"cubic_cell_side_angstrom": 13.844, "positions_angstrom": {"Ge": [[13.468, 12.144, 7.126], [9.911, 3.915, 4.456], [7.152, 11.783, 7.65], [2.587, 10.455, 2.538], [12.281, 13.162, 10.405], [3.107, 1.263, 6.658], [8.946, 2.402, 10.914], [5.492, 8.549, 9.436], [10.447, 11.6, 13.412], [0.824, 11.58, 1.178], [0.583, 13.039, 9.271], [5.709, 9.02, 5.219], [11.223, 5.311, 12.584], [5.309, 10.195, 7.509], [0.07, 3.796, 5.484], [0.607, 10.959, 12.673], [9.819, 11.231, 4.69], [1.422, 1.322, 8.437], [7.539, 9.802, 13.386], [13.693, 3.112, 7.855], [3.038, 12.865, 5.708], [1.052, 7.012, 3.802], [7.565, 7.595, 6.256], [10.421, 12.99, 8.896], [5.635, 6.419, 13.207], [11.292, 3.288, 10.997], [5.326, 1.448, 7.662], [6.816, 1.137, 5.752], [2.44, 1.901, 2.341], [1.472, 4.103, 10.977], [6.745, 3.592, 10.918], [5.911, 8.721, 2.53], [12.288, 4.831, 2.164], [5.712, 8.694, 11.973], [12.189, 11.167, 11.757], [8.487, 2.381, 2.804], [11.377, 9.265, 10.444], [8.716, 1.472, 13.161], [12.213, 1.122, 12.006], [8.647, 0.818, 9.096], [11.048, 7.874, 3.997], [10.471, 10.007, 6.761]], "Sb": [[1.805, 8.588, 12.404], [4.839, 0.751, 2.143], [10.885, 0.292, 0.433], [2.148, 12.789, 11.502], [1.447, 8.982, 9.599], [8.465, 13.553, 2.282], [6.74, 13.611, 13.752], [1.048, 9.581, 4.526], [2.584, 3.18, 4.772], [5.54, 3.947, 8.575], [0.279, 0.39, 1.499], [12.838, 10.108, 2.517], [3.513, 6.016, 3.564], [8.231, 4.431, 7.734], [9.27, 10.596, 9.019], [9.111, 1.93, 6.683], [6.257, 13.547, 9.44], [4.496, 12.05, 3.609], [6.023, 2.743, 3.81], [3.435, 6.902, 9.008], [9.945, 9.057, 0.468], [7.364, 12.444, 4.946], [12.971, 7.272, 9.479], [5.145, 3.929, 0.625]], "Se": [[11.466, 3.285, 8.583], [3.597, 8.372, 1.717], [0.72, 12.811, 5.063], [0.769, 1.002, 12.783], [7.446, 5.675, 11.788], [12.453, 2.965, 3.735], [10.156, 5.828, 2.687], [13.373, 6.415, 11.898], [13.799, 6.583, 1.716], [12.827, 9.814, 7.062], [13.573, 6.143, 5.596], [10.057, 7.613, 6.365], [7.111, 7.018, 1.321], [2.511, 3.844, 0.921], [11.676, 12.195, 3.533], [2.849, 2.06, 10.136], [11.471, 13.425, 6.778], [9.102, 9.358, 3.324], [3.915, 10.218, 12.339], [7.507, 7.479, 8.674], [12.338, 3.56, 0.234], [1.125, 4.926, 8.618], [3.38, 5.71, 11.313], [6.382, 10.834, 1.428], [3.2, 11.359, 7.592], [7.414, 5.321, 5.402], [8.344, 11.838, 12.149], [9.808, 8.131, 11.778], [3.964, 7.437, 5.717], [8.43, 3.449, 0.638], [5.177, 2.461, 12.348]]}}, "structure_relaxed_by_dft": {"cubic_cell_side_angstrom": 13.87, "positions_angstrom": {"Ge": [[13.465, 12.146, 7.22], [9.852, 3.961, 4.462], [7.129, 11.795, 7.822], [2.615, 10.452, 2.557], [12.236, 13.231, 10.507], [3.067, 1.215, 6.664], [9.018, 2.461, 10.865], [5.495, 8.557, 9.529], [10.5, 11.566, 13.51], [0.88, 11.611, 1.164], [0.508, 13.111, 9.353], [5.616, 9.308, 5.269], [11.189, 5.414, 12.619], [5.28, 10.184, 7.667], [0.117, 3.743, 5.452], [0.606, 10.978, 12.679], [9.884, 11.302, 4.683], [1.374, 1.351, 8.454], [7.549, 9.798, 13.413], [13.679, 3.155, 7.852], [3.013, 12.814, 5.817], [1.021, 7.055, 3.803], [7.512, 7.733, 6.231], [10.43, 13.013, 8.924], [5.772, 6.425, 13.191], [11.33, 3.391, 11.018], [5.309, 1.403, 7.669], [6.807, 1.051, 5.749], [2.522, 1.821, 2.384], [1.449, 4.078, 11.068], [6.738, 3.539, 10.876], [6.155, 8.655, 2.577], [12.287, 4.828, 2.193], [5.735, 8.702, 12.028], [12.185, 11.16, 11.79], [8.489, 2.336, 2.785], [11.428, 9.227, 10.432], [8.826, 1.447, 13.084], [12.19, 1.172, 12.15], [8.702, 0.854, 9.069], [11.059, 7.934, 3.986], [10.503, 10.016, 6.714]], "Sb": [[1.784, 8.56, 12.501], [4.87, 0.509, 2.101], [10.831, 0.224, 0.561], [2.164, 12.797, 11.508], [1.46, 8.954, 9.689], [8.175, 13.513, 2.176], [6.786, 13.655, 13.387], [1.024, 9.622, 4.535], [2.674, 3.146, 4.763], [5.459, 3.908, 8.55], [0.304, 0.396, 1.463], [12.879, 10.163, 2.477], [3.583, 6.299, 3.49], [8.138, 4.47, 7.705], [9.297, 10.606, 8.982], [9.078, 1.987, 6.648], [6.301, 13.658, 9.551], [4.478, 11.984, 3.736], [5.949, 2.606, 3.786], [3.465, 6.899, 9.07], [9.937, 8.942, 0.36], [7.407, 12.374, 5.098], [13.059, 7.172, 9.403], [5.239, 4.037, 0.655]], "Se": [[11.476, 3.604, 8.6], [3.673, 8.356, 1.705], [0.693, 12.847, 5.181], [0.838, 0.978, 12.813], [7.461, 5.649, 11.656], [12.408, 2.939, 3.752], [10.18, 5.882, 2.705], [13.34, 6.491, 11.894], [13.833, 6.562, 1.705], [12.856, 9.803, 7.131], [13.61, 6.119, 5.583], [10.055, 7.639, 6.354], [7.307, 6.934, 1.172], [2.576, 3.777, 0.939], [11.719, 12.276, 3.465], [2.838, 2.087, 10.155], [11.494, 13.45, 6.811], [9.129, 9.424, 3.29], [3.907, 10.203, 12.376], [7.498, 7.508, 8.661], [12.318, 3.618, 0.217], [1.147, 4.936, 8.706], [3.379, 5.725, 11.394], [6.362, 10.827, 1.351], [3.194, 11.459, 7.8], [7.362, 5.401, 5.377], [8.406, 11.793, 12.137], [9.803, 8.047, 11.687], [3.959, 7.551, 5.744], [8.466, 3.403, 0.569], [5.196, 2.495, 12.441]]}}, "run_times": ["melt and quench on a learned NEP in LAMMPS, and an anneal on PET-MAD-S 1.6, 6 runs (97 to 103 atoms): 904 to 1,416 s each on 4 vCPUs (AMD EPYC).", "r²SCAN+rVV10 relaxation in VASP, 6 runs (97 to 103 atoms): 463 to 1,242 s each on 16 vCPUs (AMD EPYC, Intel Xeon).", "r²SCAN response to a field in VASP, 3 runs (97 to 103 atoms): 1,578 to 3,289 s each on 16 vCPUs (AMD EPYC, Intel Xeon).", "r²SCAN+rVV10 force constants in VASP, 3 runs (97 to 103 atoms): 327 to 607 s each on 16 vCPUs (AMD EPYC, Intel Xeon).", "r²SCAN+rVV10 elastic constants in VASP, 6 runs (97 to 103 atoms): 616 to 996 s each on 16 vCPUs (AMD EPYC, Intel Xeon).", "HSE06 levels in VASP, 4 runs (97 to 103 atoms): 123 to 214 s each on 16 vCPUs (AMD EPYC, Intel Xeon).", "r²SCAN optical spectrum in VASP, 4 runs (97 to 103 atoms): 277 to 616 s each on 16 vCPUs (AMD EPYC, Intel Xeon).", "r²SCAN response to a field in VASP, with no result: 83 s on 16 vCPUs (Intel Xeon)."]}